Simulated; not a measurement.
{"formula": "Y5Ir2", "space_group": "C2/c", "property": "surface energy and work function", "of": {"face": "(1 0 0)", "termination": "Y, with Ir at 1.72 Å beneath it as cut"}, "method": {"name": "r²SCAN on a slab", "program": "dft", "known_error": "In our r²SCAN tests, work functions were 0.2 eV too low on average and up to 0.7 (37 faces of 16 crystals), and five elements' mean surface energies within 21% of measurement; compounds' are untested."}, "notes": ["The surface stress is rough: in our test on one face of a metal, it went from 0.8 to 1.9 N/m with the mesh and the thickness.", "The cut breaks 29.6 Y–Y (3.55 to 3.61 Å) and 8.5 Y–Ir (3.07 Å) bonds per nm², for the two new faces together.", "The slab is bare and stoichiometric. A learned potential (PET-OMat) chose its cut and starting positions, from which r²SCAN relaxed it. A reconstruction may have been missed, and no other thickness was tried.", "The values leave out spin–orbit coupling."], "values": {"surface_energy_J_per_m2": 1.09, "work_function_eV": 2.81, "tensile_surface_stress_averaged_over_directions_N_per_m": 0.9, "outer_atoms_move_out_from_slab_middle_A": {"Y": -0.17}}, "structure": {"cell": {"a": 15.762, "b": 6.543, "c": 7.217, "beta": 96.72}, "sites": [["Y", "4e", 0, 0.0694, 0.25], ["Y", "8f", 0.092, 0.3832, 0.9158], ["Y", "8f", 0.2192, 0.0652, 0.3204], ["Ir", "8f", 0.1094, 0.2179, 0.5738]], "relaxed_in": "r²SCAN", "starting_structure": "a calculated one from the Materials Project", "slab": {"atoms": 28, "thickness_A": 15.7, "surface_cell": {"a": 6.54, "b": 7.22, "gamma": 90.0}}}, "ground_state": {"method": "r²SCAN", "program": "dft", "energy_above_hull_meV_per_atom": 0, "magnetic_order": "none"}, "run_times": {"this_property": ["The learned potential PET-OMat, first guess at the structure, which DFT may not use (14 atoms): 10 s on 4 vCPUs (Intel Xeon).", "The learned potential PET-OMat, screening and relaxations of candidate slabs, 3 runs (at most 112 atoms): from 51 s (1 face) to 4.6 min (15 faces) on 16 vCPUs (AMD EPYC), summing to 6.5 min.", "r²SCAN relaxation in a fixed cell, 4 runs (cell with vacuum): from 52 s (28 atoms, 30 k-points, 5 steps) to 6.3 min (56 atoms, 18 k-points, 13 steps) on 16 vCPUs (AMD EPYC), summing to 9.4 min.", "r²SCAN single point, 8 runs: from 36 s (14 atoms, 648 k-points) to 2.5 min (56 atoms, 36 k-points, cell with vacuum) on 16 vCPUs (AMD EPYC), summing to 9.9 min.", "Together these used 6.9 vCPU-hours.", "These runs were for 4 cuts of its faces together."]}}